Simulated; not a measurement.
{"formula": "Sr2BiNiO6", "space_group": "I4/m", "property": "effective masses", "method": {"name": "r²SCAN+U without spin–orbit coupling or phonons, as the bare bands' conductivity masses, averaged over each edge's carriers at 300 K", "program": "The DFT code and BoltzTraP2 26.3.1", "known_error": "We have no test on magnets, whose masses depend strongly on the functional and the U."}, "notes": ["A carrier's mass is the harmonic mean over directions.", "The distance to the next band is the least at one k-point, among the states within 0.1 eV of the edge.", "A density-of-states mass is that of one band with both spins which would hold as many carriers.", "The moments are held in their order, which a real crystal may have lost at 300 K. Another order, even of nearly the same energy, can halve or double a heavy mass.", "These masses can depend strongly on the U, and with the same U two codes differed by a quarter in one of our tests. Real carriers in such a crystal may hop as small polarons, which are left out.", "Coordinates of k are in the reciprocal axes of the conventional cell.", "The remaining notes are on the crystal's structure and ground state.", "In our tests on oxides, the gap in r²SCAN with a U missed measured ones by 0.5 eV on average, and was about as often too wide as too narrow.", "r²SCAN+U can choose the wrong magnetic order, or give one to a crystal that really has none."], "caution": "Some of these results are doubtful; see the notes after them.", "structure": {"cell": {"a": 5.524, "c": 8.447}, "sites": [["Sr", "4d", 0, 0.5, 0.25], ["Bi", "2a", 0, 0, 0], ["Ni", "2b", 0, 0, 0.5], ["O", "4e", 0, 0, 0.2448], ["O", "8h", 0.2052, 0.322, 0]], "relaxed_in": "r²SCAN+U (U = 2.4 eV on Ni)", "starting_structure": "a calculated one from the Alexandria database"}, "values": {"electron_mass_mₑ": 1.1, "electron_masses_by_direction_mₑ": {"in the ab plane": 3.3, "along c": 0.47}, "electron_density_of_states_mass_mₑ": 2.0, "effective_density_of_conduction_states_at_300_K_per_cm3": 6.9e+19, "conduction_bottom_at": "zone-boundary point k = (0.5, 0.5, 0.5)", "distance_to_the_next_conduction_band_of_its_spin_eV": 2.88, "distance_to_the_conduction_bottom_of_the_other_spin_eV": 0.66, "hole_mass_mₑ": 0.81, "hole_masses_by_direction_mₑ": {"in the ab plane": 1.6, "along c": 0.41}, "hole_density_of_states_mass_mₑ": 0.69, "effective_density_of_valence_states_at_300_K_per_cm3": 1.4e+19, "valence_top_at": "Γ", "distance_to_the_next_valence_band_of_its_spin_eV": 0.55, "distance_to_the_valence_top_of_the_other_spin_eV": 0.64}, "ground_state": {"method": "r²SCAN+U", "program": "dft", "energy_above_hull_meV_per_atom": 57, "magnetic_order": "ferromagnetic"}, "notes_on_the_results": {"notes": ["The gap of these bands, 0.16 eV, is well under HSE06's, 0.87, but HSE06 can overstate the gaps of such compounds, so either may be the nearer.", "The real crystal may be a metal, without these band edges.", "The remaining notes are on the crystal's structure and ground state.", "The gap depends on the magnetic order: on the k-points of the final runs in r²SCAN+U, an order with opposed spins at +1.9 meV per Ni has a gap about 0.5 eV wider than the given order's."]}, "run_times": {"this_property": ["r²SCAN+U single point with band energies, 6 runs (10 atoms, 432 k-points, spin-polarised): from 13 s (bands at 140 k-points) to 23 s (bands at 320 k-points) on 16 vCPUs (AMD EPYC), summing to 1.7 min.", "BoltzTraP2, band interpolation and Boltzmann transport (10 atoms, 2 bands, 724 irreducible k-points): 40 s on 4 vCPUs (Intel Xeon).", "Together these used 30 vCPU-minutes."]}}